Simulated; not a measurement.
{"formula": "Ba2Sb4SiS10", "space_group": "P4_2/mbc", "property": "refractive index and optical absorption", "method": {"name": "r²SCAN+rVV10 by independent particles, moved to HSE06's gap, without excitons, local fields, phonons or spin–orbit coupling", "program": "dft", "known_error": "In our tests on 54 crystals with direct gaps over 1.2 eV, it missed the refractive index measured below the gap by 3% on average, while Abbe numbers were about a quarter too high, and absorption near the edge was often only half the measured."}, "notes": ["If p, d or f levels of Sb form a band edge, spin–orbit coupling mixes them, which can brighten a weak or forbidden transition, though not one that parity forbids.", "The onsets share the error of HSE06's gap. In our tests on 150 semiconductors to which it gave 1 to 4 eV, HSE06 missed the measured gap by 0.3 eV on average, and was up to about 1 eV too narrow in ionic ones.", "The remaining notes are on the crystal's structure and ground state.", "The gap in r²SCAN+rVV10 is typically 20 to 30% too narrow, by our tests."], "values": {"refractive_index_at_long_wavelengths": 2.71, "electronic_permittivity": 7.32, "refractive_index_at_589_nm": 2.97, "refractive_index_at_589_nm_by_polarisation": {"across c": 2.92, "along c": 3.07}, "birefringence_at_long_wavelengths": 0.109, "birefringence_at_589_nm": 0.148, "abbe_number": null, "onset_of_direct_absorption_at_1_per_μm_eV": 2.6, "onset_above_band_gap_eV": 0.52, "onset_of_direct_absorption_at_10_per_μm_eV": 3.02, "direct_absorption_at_589_nm_per_μm": 0, "efficiency_of_an_ideal_solar_cell_0.5_μm_thick_by_direct_absorption_percent": 8.8}, "structure": {"cell": {"a": 11.35, "c": 13.509}, "sites": [["Ba", "8g", 0.2325, 0.7325, 0.25], ["Sb", "8h", 0.0349, 0.8426, 0], ["Sb", "8h", 0.1347, 0.4166, 0], ["Si", "4b", 0, 0, 0.25], ["S", "8h", 0.2294, 0.7445, 0], ["S", "16i", 0.0193, 0.1477, 0.3454], ["S", "16i", 0.0226, 0.3219, 0.1331]], "relaxed_in": "r²SCAN+rVV10", "starting_structure": "a guess, made by putting other elements into another crystal's structure, and relaxing or resizing it with learned potentials"}, "ground_state": {"method": "r²SCAN+rVV10", "program": "dft", "energy_above_hull_meV_per_atom": 0, "magnetic_order": "none"}, "notes_on_the_results": {"notes": ["Every transition is moved up by 0.43 eV, which makes the least direct gap 2.08 eV, as in HSE06. That is also its band gap.", "The transition across r²SCAN+rVV10's least direct gap, at Γ, is forbidden or nearly so: its Kane energy 2|p|²/m is under 0.01 eV. The first transition at that point whose mean Kane energy is 1 eV or more lies 0.88 eV higher.", "Direct absorption that is under 1 per μm, but can still matter in a thick piece, begins at the least direct gap of 2.08 eV.", "The polarisations' onsets lie close together: their spread, from where one reaches 1 per μm to where all do, is 0.04 eV.", "Up to 9 eV, the mean ε₂, smoothed by 0.1 eV, has a peak of 12 at 4.4 eV.", "The mean index rises by 0.3196 from 656 to 486 nm, for an Abbe number of 6.2, which doesn't count, since the crystal absorbs at or near those wavelengths.", "Sunlight (AM1.5G) offers 12.8 mA/cm² above the band gap of 2.08 eV, of which a film 500 nm thick on a mirror, with no reflection at its front, absorbs 5.4. With only the radiative loss of a perfect absorber with that gap, a film's efficiency would be 8.8%."]}, "run_times": {"this_property": ["HSE06 single point with band energies (68 atoms, 2 k-points, bands at 4 k-points): 1.8 min on 32 vCPUs (Intel Xeon).", "r²SCAN+rVV10 single point with independent-particle optics (68 atoms, 18 k-points, 640 bands, k·p interpolation between the k-points): 4.5 min on 16 vCPUs (Intel Xeon).", "r²SCAN+rVV10 single point with independent-particle optics (68 atoms, 18 k-points, 1 k-point for the optics, 157 empty bands): 2.4 min on 16 vCPUs (Intel Xeon).", "Together these used 2.8 vCPU-hours."]}}